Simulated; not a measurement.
{"formula": "BaSr3Cu2", "space_group": "C2/m", "property": "magnetic ground state among collinear orders", "method": {"name": "r²SCAN+rVV10", "program": "dft", "known_error": "On metals with no moment on V to Ni or in an f shell in our tests, it told rightly whether a magnet has a net moment or is an antiferromagnet in 4 of 7, gave moments to 7 of 18 that have no magnetic order, and made weak magnets' moments several times too large. Its competing phases and elements may have used any of our builds. Put on one zero, their energies agreed within 0.13 meV per atom in nine of ten, but about one magnetic run in fifty ended in another state."}, "notes": ["The moments are spins alone, and a site's is that within a sphere whose radius is about 0.4 of its atom's shortest bond.", "The polarisation is averaged over about 0.1 eV.", "r²SCAN+rVV10 can give a metal moments that are too large, or that the real one lacks, and can choose the wrong order."], "caution": "Some of these results are doubtful; see the notes after them.", "structure": {"cell": {"a": 19.056, "b": 4.367, "c": 13.997, "beta": 125.8}, "sites": [["Ba", "4i", 0.1581, 0, 0.2546], ["Sr", "4i", 0.1566, 0, 0.7598], ["Sr", "4i", 0.4112, 0, 0.0569], ["Sr", "4i", 0.413, 0, 0.5526], ["Cu", "4i", 0.2388, 0, 0.03], ["Cu", "4i", 0.238, 0, 0.5288]], "relaxed_in": "r²SCAN+rVV10", "starting_structure": "a calculated one from the Alexandria database"}, "values": {"magnetic_order": "ferromagnetic", "kind_of_order_is_decided_in_this_method": false, "net_moment_μB_per_formula_unit": 0.3, "magnetisation_T": 0.015, "site_moments_μB": {"Ba": 0.04}, "spin_polarisation_at_fermi_level_percent": 10, "list_of_orders": [{"order": "parallel spins", "energy_meV_per_magnetic_atom": 0}, {"order": "no moments", "energy_meV_per_magnetic_atom": 29}]}, "ground_state": {"method": "r²SCAN+rVV10", "program": "dft", "energy_above_hull_meV_per_atom": 25}, "notes_on_the_results": {"notes": ["By their coarse meshes of k-points, the list's energies can be several meV off.", "The magnetic order is undecided, since no order with opposed spins was tried. The values are for parallel spins.", "This is the lowest state found from two collinear starts. The list's distances and energies, per magnetic atom, are from rougher runs with fewer k-points, on the structure relaxed from parallel spins. With the two compared states relaxed and with the full k-points, the best other state lies 27 meV per magnetic atom higher. Most of the moment lies outside the spheres of the atoms that count as magnetic, so these energies aren't couplings between those atoms' spins. The atoms that count as magnetic here are all of the Ba and 1/3 of the Sr."]}}